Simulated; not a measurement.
{"formula": "IrPd4Zn5", "space_group": "P4/mmm", "property": "orbital make-up of the electronic states", "method": {"name": "r²SCAN, with Löwdin's projections of the states", "program": "our DFT code", "known_error": "In our tests on 61 crystals, our DFT code and VASP agreed within 0.05 eV on a centre and 1 point on a share nine times in ten, but another choice of orbitals often changes a share by 10 to 60% of itself, and typically moves a centre by 0.1 eV, or by 0.3 for an early metal's d and 0.7 for a metal's p."}, "notes": ["Our DFT code projects the states on free atoms' orbitals, made orthogonal by Löwdin's method, and our own script averages over energy, so counts and shares are approximate.", "A shell's centre is the mean energy of the middle 80% of its filled states, over all its element's atoms, and its marks are the means around their 10% and 90% points. Its count includes its share of the bonds, so a formally empty shell has one too.", "In our tests against measurement (in arXiv:1505.05245 and arXiv:2007.11150), r²SCAN put the d states of Zn and Cd 1.6 to 3.2 eV too high.", "Energies are from the Fermi level, and states are counted down to −12 eV, or −17 for Zn 3d. A shell may have gaps between its marks, so its centre is a mean and needn't be a level. Weight in a distant band can pull a mark far out, and the centre too.", "Densities of states are of both spins, and are converged to about 5%, except beside narrow peaks and in dips. Those at the Fermi level are averaged over about 0.1 eV, so beside a steep edge they take in its tail.", "These states are calculated without spin–orbit coupling, which would split Ir 5d."], "caution": "Some of these results are doubtful; see the notes after them.", "structure": {"cell": {"a": 3.056, "c": 14.793}, "sites": [["Ir", "1a", 0, 0, 0], ["Pd", "2g", 0, 0, 0.2007], ["Pd", "2g", 0, 0, 0.4001], ["Zn", "1d", 0.5, 0.5, 0.5], ["Zn", "2h", 0.5, 0.5, 0.097], ["Zn", "2h", 0.5, 0.5, 0.2992]], "relaxed_in": "r²SCAN", "starting_structure": "a calculated one from the Alexandria database"}, "values": {"filled_shells": {"Ir 5d": {"electrons_per_atom": 8.5, "centre_eV": -2.41, "lower_mark_eV": -5.7, "upper_mark_eV": -0.8}, "Pd 4d": {"electrons_per_atom": 9.6, "centre_eV": -3.36, "lower_mark_eV": -5.6, "upper_mark_eV": -2.0}, "Zn 3d": {"electrons_per_atom": 10.0, "centre_eV": -7.39, "lower_mark_eV": -7.8, "upper_mark_eV": -6.4}}, "states_at_the_fermi_level_per_eV_per_atom": 0.26, "mean_states_per_eV_per_atom_in_ranges_from_the_fermi_level": {"−1.5 to 0 eV": 0.43, "−0.3 to 0 eV": 0.26, "0 to 0.3 eV": 0.25, "0 to 1.5 eV": 0.28}, "shares_at_the_fermi_level_percent": {"Pd 4d": 27, "Ir 5d": 10, "Zn 3d": 2, "the rest": 62}, "states_at_the_fermi_level_per_eV_per_atom_of_its_element": {"Ir 5d": 0.25, "Pd 4d": 0.17, "Zn 3d": 0.008}}, "ground_state": {"method": "r²SCAN", "program": "our DFT code", "energy_above_hull_meV_per_atom": 11, "magnetic_order": "none"}, "notes_on_the_results": {"notes": ["Within 1.5 eV of the Fermi level the density of states, per eV and atom and averaged over about 0.1 eV, is highest (0.65) at the lower end of that range. Within 1.5 eV of the Fermi level it is lowest (0.24) at +1.20 eV.", "The rest of the states lies in shells that aren't named, such as most elements' outer s, or in no orbital, as between the atoms. At the Fermi level it is so large that the named shells are a poor description. Most metals' empty p shells aren't projected on, so their neighbours' counts and shares take in part of that weight."]}, "run_times": {"this_property": ["Our DFT code, r²SCAN single point with density of states (10 atoms, 432 k-points, 2,205-point k-mesh for the density of states): 17 s on 16 vCPUs (AMD EPYC)."]}}